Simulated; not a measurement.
{"formula": "Y2Pt4CuAs3", "space_group": "P-4m2", "property": "relaxed structure and formation energy", "method": {"name": "r²SCAN", "program": "our DFT code", "known_error": "On compounds other than oxides and halides in our tests, it missed measured formation enthalpies by 0.06 eV per atom and volumes by 1.6% on average. Its competing phases and elements may have used any of our builds. Put on one zero, their energies agreed within 0.13 meV per atom in nine of ten, but about one magnetic run in fifty ended in another state."}, "notes": ["A learned potential took the relaxation's first steps, and DFT finished it. No distortion of lower symmetry was looked for, except any that an order of spins or orbitals brings, so the crystal may be unstable against one.", "The values with spin–orbit coupling rest on a further run, with no atom moved. All the others leave it out. In our tests on six compounds, our DFT code and VASP differed by 0.01 eV per atom on average in the coupling's effect on the formation energy.", "The hull is built from a list of measured and predicted phases of these elements, in the same method. Most of those were relaxed by a learned potential and then loosely by DFT, which in a few left the potential's cell as it was.", "In our tests the cohesive energies of 22 transition metals missed by 0.4 eV per atom on average, and a compound carries its elements' errors in proportion.", "The states at the Fermi level are averaged over about 0.1 eV.", "A label such as Pt1 counts that element's sites, in the structure's order.", "Our list of phases has no other structure of this formula, so none was compared."], "values": {"formation_energy_eV_per_atom": -0.833, "energy_above_hull_meV_per_atom": 150, "cohesive_energy_eV_per_atom": 5.18, "band_gap_eV": 0.0, "states_at_fermi_level_per_eV_per_atom": 0.48, "unenhanced_sommerfeld_coefficient_mJ_per_K2_per_mol_of_atoms": 1.13, "density_g_per_cm3": 11.3, "volume_Å3_per_atom": 18.31, "magnetic_order": "none", "formation_energy_with_spin_orbit_eV_per_atom": -0.813, "band_gap_with_spin_orbit_eV": 0.0, "states_at_fermi_level_with_spin_orbit_per_eV_per_atom": 0.46, "dimensions_of_bonding": 3, "is_polar": false, "nearest_neighbours_Å": {"Pt–As": 2.38, "Pt–Cu": 2.48, "Y–As": 3.22}, "neighbours": {"Y": "6 As (4 at 3.22 and 2 at 3.32 Å), 8 Pt (4 at 3.27 and 4 at 3.28 Å) and 2 Cu at 3.32 Å [YAs₆ trigonal prism; 1 more As at 3.84 Å]", "Pt1 and Pt2": "4 As at 2.54 Å, 4 Pt at 3.02 Å and 4 Y at 3.27 Å [PtAs₄ tetrahedron, angles 107 to 115°]", "Pt3": "3 As (1 at 2.38 and 2 at 2.48 Å), 2 Cu at 2.48 Å and 4 Y at 3.28 Å", "Cu": "4 Pt at 2.48 Å, 4 As at 3.02 Å and 4 Y at 3.32 Å", "As1": "4 Pt at 2.48 Å, 4 Cu at 3.02 Å and 4 Y at 3.32 Å", "As2": "5 Pt (1 at 2.38 and 4 at 2.54 Å) and 4 Y at 3.22 Å"}, "lowest_mixture_of_other_formulas": [{"formula": "YPtAs", "space_group": "P6_3/mmc", "share_of_atoms": 0.46, "formation_energy_eV_per_atom": -1.38, "structure_is_from": "the Materials Project"}, {"formula": "PtAs2", "space_group": "Pa-3", "share_of_atoms": 0.22, "formation_energy_eV_per_atom": -0.592, "structure_is_from": "the Materials Project"}, {"formula": "YPt3", "space_group": "Pm-3m", "share_of_atoms": 0.187, "formation_energy_eV_per_atom": -1.057, "structure_is_from": "the Materials Project"}, {"formula": "PtCu3", "space_group": "Pm-3m", "share_of_atoms": 0.133, "formation_energy_eV_per_atom": -0.158, "structure_is_from": "the Materials Project"}], "energy_above_that_mixture_meV_per_atom": 150}, "structure": {"cell": {"a": 4.274, "c": 10.022}, "sites": [["Y", "2g", 0, 0.5, 0.2464], ["Pt", "1a", 0, 0, 0], ["Pt", "1b", 0.5, 0.5, 0], ["Pt", "2g", 0, 0.5, 0.6256], ["Cu", "1c", 0.5, 0.5, 0.5], ["As", "1d", 0, 0, 0.5], ["As", "2g", 0, 0.5, 0.8634]], "relaxed_in": "r²SCAN", "before_relaxation": {"source": "a guess, made by putting other elements into a known structure and scaling its cell", "space_group": "P-4m2", "cell": {"a": 4.305, "c": 9.818}, "sites": [["Y", "2g", 0, 0.5, 0.2487], ["Pt", "1a", 0, 0, 0], ["Pt", "1b", 0.5, 0.5, 0], ["Pt", "2g", 0, 0.5, 0.6177], ["Cu", "1c", 0.5, 0.5, 0.5], ["As", "1d", 0, 0, 0.5], ["As", "2g", 0, 0.5, 0.8685]]}}, "notes_on_the_results": {"notes": ["Through its 6 As, Y shares faces with 2 Y, edges with 2 Y, 9 Pt and 2 Cu, and corners with 8 Y (Y–As–Y 126 to 140°), 10 Pt and 4 Cu. Through their 4 As, Pt1 and Pt2 each share edges with 4 Y and 4 Pt, and corners with 8 Y and 8 Pt (Pt–As–Pt 115 to 123°). Through its 3 As, Pt3 shares edges with 5 Y and 2 Cu, and corners with 2 Y, 10 Pt (Pt–As–Pt 105 to 123°) and 4 Cu. Through its 4 As, Cu shares edges with 4 Y, 4 Pt and 4 Cu, and corners with 8 Y, 8 Pt and 4 Cu (Cu–As–Cu 180°).", "The formation energy is relative to hcp Y (ferromagnetic in r²SCAN, unlike the real metal; the moments lower that metal by about 40 meV per Y atom), fcc Pt, fcc Cu and black As (not its usual form).", "No lower state came from starting with parallel spins."]}, "run_times": {"relaxation_and_ground_state": ["The learned potential PET-MAD, first guess at the structure, which DFT may not use (10 atoms): 12 s on 4 vCPUs (AMD EPYC).", "Our DFT code, r²SCAN single point, 5 runs (10 atoms): from 12 s (192 k-points, light settings) to 30 s (486 k-points) on 4 vCPUs, summing to 97 s.", "Our DFT code, r²SCAN relaxation (10 atoms, 200 k-points, 7 steps): 44 s on 4 vCPUs (Intel Xeon).", "Our DFT code, r²SCAN single point with band energies (10 atoms, 256 k-points, bands at 126 k-points): 15 s on 16 vCPUs (AMD EPYC).", "Our DFT code, r²SCAN single point with density of states (10 atoms, 147 k-points, 1,176-point k-mesh for the density of states): 39 s on 4 vCPUs (Intel Xeon).", "Our DFT code, r²SCAN+SOC single point with density of states (10 atoms, 147 k-points, 1,176-point k-mesh for the density of states): 37 s on 16 vCPUs (AMD EPYC).", "Together these used 27 vCPU-minutes."]}}